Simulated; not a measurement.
{"formula": "LaFeGe3", "space_group": "Cmmm", "property": "magnetic ground state among collinear orders", "method": {"name": "r²SCAN", "program": "dft", "known_error": "On metals of V to Ni other than oxides and halides in our tests, it told rightly whether a magnet has a net moment or is an antiferromagnet in 82 of 96, made strong magnets' net moments 14% too large on average, and gave moments to 13 of 22 that have no magnetic order. Its competing phases and elements may have used any of our builds. Put on one zero, their energies agreed within 0.13 meV per atom in nine of ten, but about one magnetic run in fifty ended in another state."}, "notes": ["The moments are spins alone, and a site's is that within a sphere whose radius is about 0.4 of its atom's shortest bond.", "A label such as Ge2 counts that element's sites, in the structure's order.", "r²SCAN puts the magnetic metals Cr, Fe and Co too low in energy beside many of their compounds, so one that has been made can seem unstable, most of all where that element is among its competing phases.", "Plain r²SCAN's moments in the antiferromagnetic metals that we tested were about right where the measured ones are large, but 1 to 2 μB too high where those are about 2 μB or less. Plain r²SCAN also gives moments, small or large, to many metals that have no magnetic order."], "caution": "Some of these results are doubtful; see the notes after them.", "values": {"magnetic_order": "antiferromagnetic", "kind_of_order_is_decided_in_this_method": true, "net_moment_μB_per_formula_unit": 0.0, "site_moments_μB": {"Fe": [2.12, -2.12], "Ge2": [0.03, -0.03]}, "list_of_orders": [{"order": "the ground state's order (spins opposed in none of the Fe–Fe pairs at 4.30 Å, all at 4.34 Å, all at 4.47 Å and none at 6.77 Å)", "energy_meV_per_magnetic_atom": -65}, {"order": "spins opposed in none of the Fe–Fe pairs at 4.30 Å, none at 4.34 Å, all at 4.47 Å and none at 6.77 Å", "energy_meV_per_magnetic_atom": -58}, {"order": "spins opposed in none of the Fe–Fe pairs at 4.30 Å, all at 4.34 Å, all at 4.47 Å and all at 6.77 Å", "energy_meV_per_magnetic_atom": -57}, {"order": "spins opposed in none of the Fe–Fe pairs at 4.30 Å, none at 4.34 Å, all at 4.47 Å and all at 6.77 Å", "energy_meV_per_magnetic_atom": -55}, {"order": "spins opposed in all of the Fe–Fe pairs at 4.30 Å, none at 4.34 Å, all at 4.47 Å and half at 6.77 Å", "energy_meV_per_magnetic_atom": -52}, {"order": "parallel spins", "energy_meV_per_magnetic_atom": 0}]}, "structure": {"cell": {"a": 4.285, "b": 21.785, "c": 4.338}, "sites": [["La", "4i", 0, 0.1683, 0], ["Fe", "4j", 0, 0.3964, 0.5], ["Ge", "4i", 0, 0.4432, 0], ["Ge", "4j", 0, 0.0567, 0.5], ["Ge", "4j", 0, 0.2854, 0.5]], "relaxed_in": "r²SCAN", "starting_structure": "a calculated one from the Alexandria database"}, "ground_state": {"method": "r²SCAN", "program": "dft", "energy_above_hull_meV_per_atom": 58}, "notes_on_the_results": {"notes": ["By their coarse meshes of k-points, the list's energies can be several meV off.", "Another structure of this formula, a measured one (COD 2204979) in space group I4mm, lies 26 meV per atom below the crystal.", "Spins are parallel out to 4.29 Å, and opposed in all of the Fe–Fe pairs at 4.34 Å and in all at 4.51 Å.", "This is the lowest state found from 18 collinear starts. The list's distances and energies, per Fe, are from rougher runs with fewer k-points, on the structure relaxed from parallel spins. With the two compared states relaxed and with the full k-points, this state lies 69 meV per Fe below parallel spins. The list leaves out further states, from −45 up."]}}